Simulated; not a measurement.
{"what": "Decomposition of MoOCl in the gas", "formula": "MoOCl", "about": "The first step by which one uncharged molecule falls into two, in the gas, which competes with atomic layer deposition. Routes of several steps, chains of radicals, reactions between molecules and those on surfaces weren't searched, and any of them can be far faster. The molecule is a precursor, a co-reactant or a possible by-product of a cycle that deposits a conductor, and may never have been made. Formulas show which atoms are joined, and no multiple bonds.", "method": {"program": "The DFT code, in Gaussian basis sets, with all electrons and scalar relativity (X2C), but for the values that are marked as in plane waves.", "search": "The learned potential OrbMol-v2 searched each species' shapes, conformers and spins. It also ranked the breaking of every bond outside a ring, and the usual eliminations, in which an atom or group moves through a ring of up to six to another that then leaves. It sought the saddles of up to six with low products. DFT followed the loss of each ligand from a metal, and what the potential found likeliest of the rest. Retro-ene steps, those that break two bonds of a ring, and most within one alkyl group weren't searched.", "structures": "The lowest few forms of each low spin, and the saddles, were relaxed in PBE0-D3(BJ), which also gave the harmonic vibrations. That used x2c-TZVPPall on C and H, and the energies' basis on other atoms.", "energies": "Single points on those structures, each with a search for lower electronic states, in x2c-TZVPPall (quadruple zeta from K on) with added diffuse functions, and with no counterpoise correction. Open shells are unrestricted, and so is a singlet where that lowers it. Each species has the spin that is lowest in ωB97M-V, which is the main method, and a saddle has the molecule's. ωB97M(2) is a double hybrid, which can fail badly for a partly filled d shell.", "CCSD(T)": "On restricted Hartree–Fock orbitals, in x2c-TZVPPall, plus MP2's change on going to x2c-QZVPPall with added diffuse functions. Hf to Hg instead have cc-pwCVTZ-PP and cc-pwCVQZ-PP, with core potentials. The valence is correlated, with any shells just under it. It isn't extrapolated to a complete basis.", "plane_waves": "Four functionals that are used on metals' surfaces are shown for comparison, and enter no rate. They are PAW single points on the same structures and spins, with 10 Å or more between periodic images, and cutoffs centred on 510 or 570 eV. RPBE has no dispersion, and optB88-vdW is close kin to rev-vdW-DF2, so their agreement shows little.", "thermal_terms": "An ideal gas of rigid rotors with unscaled harmonic vibrations, in one conformer. The entropy of modes under about 100 cm⁻¹ is damped by Grimme's formula. All the methods share these terms, and the spin–orbit shift.", "charges_and_bond_orders": "Intrinsic charges come from the DFT code's own form of intrinsic atomic orbitals, and bond orders are Wiberg–Mayer indices in similar orbitals.", "rates": "A channel with a saddle has transition-state theory's rate, with no tunnelling. One without is a rough ceiling, as no path was calculated: the equilibrium constant, times the rate at which its products would rejoin at every collision of hard spheres 5 Å across. That ceiling and kT/h cap every channel. A barrier to rejoining, a change of spin or the need to line up can make the real rate lower by powers of ten. Each is then slowed to 100 Pa of N2 by Lindemann and Hinshelwood's formula, with strong collisions and harmonic states. They're forward rates alone, and an error of 10 kJ/mol changes one 8-fold at 300 °C. The shared entropies' error can be tenfold too, and isn't in the spread."}, "check_against_measurements": "On 30 measured transition metals' bond enthalpies (nearly all to F, Cl or methyl, and none of them to Zr or Hf), ωB97M-V is off by a mean of 18 kJ/mol (4.8%), and passes the marks that were set beforehand. Against 5 measured rates of silanes' and aluminium alkyls' eliminations at high pressure, the rates were off by a mean factor of 18.1 in ωB97M-V, 19.8 in PBE0-D3(BJ) and 86.0 in r²SCAN-D4. As free-energy barriers, in ωB97M-V, 8 differences between them of over 0.2 eV (0.68 on average) were 29% off, and 100% had the right sign. So ωB97M-V missed our pass mark (tenfold, with differences under 50% off and 85% right in sign). No transition metal's rate was checked, nor the slowing at low pressure.", "searched": {"starts_of_the_molecule": 18, "channels_ranked_by_the_learned_potential": 2, "saddles_sought": 0, "saddles_that_it_found": 0}, "channels": [{"reaction": "MoOCl → MoO + Cl", "how": "a ligand leaves the metal", "products_less_the_molecule": {"enthalpy_at_298_K_kJ_per_mol": {"ωB97M-V": 466.8, "PBE0-D3(BJ)": 459.5, "r²SCAN-D4": 464.5, "ωB97M(2)": 470.3, "CCSD(T)": 462.1}, "agreement": "They agree on its sign, and span 11 kJ/mol, or 2% of ωB97M-V's.", "the_same_in_plane_waves": {"rev-vdW-DF2": 471.5, "r²SCAN+rVV10": 465.7, "optB88-vdW": 465.9, "RPBE": 445.5}, "spin–orbit_shift_within_those_kJ_per_mol (self-consistent two-component PBE0's)": -4.7, "PBE0-D3(BJ)_entropy_at_298_K_and_1_bar_J_per_mol_K": 106}, "ceiling_on_the_forward_rate_at_300_°C": {"log10_per_s_in_100_Pa_of_N2": {"ωB97M-V": -32.3, "PBE0-D3(BJ)": -31.7, "r²SCAN-D4": -32.1, "ωB97M(2)": -32.7, "CCSD(T)": -31.9}, "in_ωB97M-V": {"at_high_pressure": {"log10_per_s": -27.1, "Arrhenius_energy_kJ_per_mol": 467, "log10_of_the_prefactor_per_s": 15.5}, "log10_of_the_share_of_10_Pa_of_this_reactant_that_this_step_alone_would_split_at_equilibrium": -16.4}}}, {"reaction": "MoOCl → MoCl + O", "how": "a ligand leaves the metal", "products_less_the_molecule": {"enthalpy_at_298_K_kJ_per_mol": {"ωB97M-V": 589.6, "PBE0-D3(BJ)": 580.0, "r²SCAN-D4": 611.3, "ωB97M(2)": 633.6, "CCSD(T)": 612.8}, "agreement": "They agree on its sign, and span 54 kJ/mol, or 9% of ωB97M-V's.", "the_same_in_plane_waves": {"rev-vdW-DF2": 681.0, "r²SCAN+rVV10": 615.6, "optB88-vdW": 668.9, "RPBE": 632.0}, "spin–orbit_shift_within_those_kJ_per_mol (self-consistent two-component PBE0's)": -0.7, "PBE0-D3(BJ)_entropy_at_298_K_and_1_bar_J_per_mol_K": 119}, "ceiling_on_the_forward_rate_at_300_°C": {"log10_per_s_in_100_Pa_of_N2": {"ωB97M-V": -43.4, "PBE0-D3(BJ)": -42.5, "r²SCAN-D4": -45.3, "ωB97M(2)": -47.3, "CCSD(T)": -45.4}, "in_ωB97M-V": {"at_high_pressure": {"log10_per_s": -37.5, "Arrhenius_energy_kJ_per_mol": 589, "log10_of_the_prefactor_per_s": 16.2}, "log10_of_the_share_of_10_Pa_of_this_reactant_that_this_step_alone_would_split_at_equilibrium": -21.7}}}], "these_channels_together": {"conditions": "10 Pa of the vapour in 100 Pa of N2. In ωB97M-V at 300 °C the fastest is MoOCl → MoO + Cl, which has only a ceiling. It's for single molecules, with no oligomer counted.", "fastest_of_them_at_300_°C": "the same in every method", "log10_of_the_ceiling_on_the_forward_rate_per_s": {"100 °C": {"ωB97M-V": -54.8, "PBE0-D3(BJ)": -53.8, "r²SCAN-D4": -54.4, "ωB97M(2)": -55.3, "CCSD(T)": -54.1}, "200 °C": {"ωB97M-V": -41.2, "PBE0-D3(BJ)": -40.4, "r²SCAN-D4": -40.9, "ωB97M(2)": -41.6, "CCSD(T)": -40.7}, "300 °C": {"ωB97M-V": -32.3, "PBE0-D3(BJ)": -31.7, "r²SCAN-D4": -32.1, "ωB97M(2)": -32.7, "CCSD(T)": -31.9}, "400 °C": {"ωB97M-V": -26.2, "PBE0-D3(BJ)": -25.6, "r²SCAN-D4": -26.0, "ωB97M(2)": -26.4, "CCSD(T)": -25.8}}, "spread_across_methods_in_powers_of_ten": {"100 °C": 1.5, "200 °C": 1.2, "300 °C": 1.0, "400 °C": 0.8}, "°C_at_which_the_ceiling_on_the_forward_rate_reaches_0.01_per_s": {"ωB97M-V": "over 800", "PBE0-D3(BJ)": "over 800", "r²SCAN-D4": "over 800", "ωB97M(2)": "over 800", "CCSD(T)": "over 800"}, "°C_at_which_MoOCl → MoO + Cl_alone_would_split_1%_of_10_Pa_of_its_reactant_at_equilibrium": {"ωB97M-V": "over 800", "PBE0-D3(BJ)": "over 800", "r²SCAN-D4": "over 800", "ωB97M(2)": "over 800", "CCSD(T)": "over 800"}}, "species": [{"species": "MoOCl", "spin_in_ωB97M-V": "quartet", "spins_relaxed_in_DFT": ["doublet", "quartet"], "other_low_spins'_electronic_energies_over_it_kJ_per_mol": {"broken-symmetry doublet": {"ωB97M-V": 37.3, "PBE0-D3(BJ)": 48.6, "r²SCAN-D4": 44.7, "ωB97M(2)": 48.1}}, "in_PBE0-D3(BJ)": {"ligands": [{"ligand": "Cl", "count": 1, "distances_Å": {"Mo–Cl": [2.282]}, "summed_bond_order": 0.8, "intrinsic_charge_e": -0.47}, {"ligand": "O", "count": 1, "distances_Å": {"Mo–O": [1.661]}, "summed_bond_order": 2.1, "intrinsic_charge_e": -0.49}], "centre's_charge_e": {"intrinsic": 0.96, "Bader": 1.43}, "dipole_moment_D": 1.53, "highest_filled_level_eV": -6.41, "orbital_gap_eV": 3.37, "zero_point_energy_kJ_per_mol": 9.4, "entropy_at_298_K_J_per_mol_K": 301, "atoms_Å": "Mo 0.000 0.000 0.000; Cl 1.632 1.374 0.809; O -1.044 0.012 -1.292"}}, {"species": "MoO", "spin_in_ωB97M-V": "quintet", "spins_relaxed_in_DFT": ["singlet", "triplet", "quintet"], "other_low_spins'_electronic_energies_over_it_kJ_per_mol": {"broken-symmetry triplet": {"ωB97M-V": 26.1, "PBE0-D3(BJ)": 44.0, "r²SCAN-D4": 43.8, "ωB97M(2)": 20.6}, "broken-symmetry singlet": {"ωB97M-V": 52.5, "PBE0-D3(BJ)": 78.6, "r²SCAN-D4": 69.9, "ωB97M(2)": 52.6}}, "in_PBE0-D3(BJ)": {"ligands": [{"ligand": "O", "count": 1, "distances_Å": {"Mo–O": [1.682]}, "summed_bond_order": 2.11, "intrinsic_charge_e": -0.59}], "centre's_charge_e": {"intrinsic": 0.59, "Bader": 0.84}, "atoms_Å": "Mo 0.000 0.000 0.000; O -1.071 1.065 -0.740"}}, {"species": "Cl", "spin_in_ωB97M-V": "doublet"}, {"species": "MoCl", "spin_in_ωB97M-V": "sextet", "spins_relaxed_in_DFT": ["doublet", "quartet", "sextet"], "in_PBE0-D3(BJ)": {"ligands": [{"ligand": "Cl", "count": 1, "distances_Å": {"Mo–Cl": [2.287]}, "summed_bond_order": 0.92, "intrinsic_charge_e": -0.47}], "centre's_charge_e": {"intrinsic": 0.47, "Bader": 0.62}, "atoms_Å": "Mo 0.000 0.000 0.000; Cl -1.435 0.192 -1.771"}}, {"species": "O", "spin_in_ωB97M-V": "triplet", "other_low_spins'_electronic_energies_over_it_kJ_per_mol": {"broken-symmetry singlet": {"ωB97M-V": 85.8, "PBE0-D3(BJ)": 72.3, "r²SCAN-D4": 61.5, "ωB97M(2)": 87.5}}}], "relaxed_again_in_plane_waves": {"method": "From the same search, relaxed in rev-vdW-DF2 with the spin held, and with vibrations by finite differences. Its entropy is harmonic, at 1 bar, with softer modes raised to 50 cm⁻¹.", "species": [{"species": "MoOCl", "in_rev-vdW-DF2": {"spin": "quartet", "entropy_at_298_K_J_per_mol_K": 302, "wavenumbers_cm⁻¹_(imaginary_as_negative)": "144 391 976"}, "other_low_spins'_electronic_energies_over_it_kJ_per_mol": {"doublet": {"rev-vdW-DF2": 40.8, "r²SCAN+rVV10": 43.4, "optB88-vdW": 39.5, "RPBE": 41.1}}}]}, "run_times": ["search over shapes, conformers and spins, with the learned potential OrbMol-v2, 3 runs (2 to 3 atoms): 12 to 15 s each on 4 vCPUs (AMD EPYC, Intel Xeon).", "rev-vdW-DF2 relaxations and vibrations in plane waves, in the DFT code (3 atoms): 1,039 s on 8 vCPUs (AMD EPYC).", "single points in four functionals in plane waves, in the DFT code, 7 runs (1 to 3 atoms): 57 to 355 s each on 8 vCPUs (AMD EPYC).", "PBE0-D3(BJ) relaxations and vibrations, in the DFT code, 5 runs (1 to 3 atoms): 5 to 609 s each on 4 vCPUs (AMD EPYC).", "single points in four functionals, with PBE0's charges and bond orders, in the DFT code, 9 runs (1 to 3 atoms): 4 to 131 s each on 4 vCPUs (AMD EPYC).", "survey of the ways to fall apart, with the learned potential OrbMol-v2 (3 atoms): 22 s on 4 vCPUs (AMD EPYC).", "PBE0 single points without and with spin–orbit coupling, in the DFT code, 5 runs (1 to 3 atoms): 3 to 28 s each on 4 vCPUs (AMD EPYC).", "CCSD(T) in a triple-zeta basis, and MP2 in a quadruple-zeta one, in the DFT code (3 atoms): 26 s on 8 vCPUs (AMD EPYC).", "CCSD(T) in a triple-zeta basis, and MP2 in a quadruple-zeta one, in the DFT code, 4 runs (1 to 2 atoms): 3 to 41 s each on 4 vCPUs (AMD EPYC)."]}